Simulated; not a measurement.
{"formula": "CsLuCr2O8", "space_group": "P-3m1", "property": "refractive index and optical absorption", "method": {"name": "r²SCAN by independent particles, moved to HSE06's gap, without excitons, local fields, phonons or spin–orbit coupling", "program": "dft", "known_error": "In our tests on 54 crystals with direct gaps over 1.2 eV, it missed the refractive index measured below the gap by 3% on average, while Abbe numbers were about a quarter too high, and absorption near the edge was often only half the measured."}, "notes": ["r²SCAN puts lutetium's filled 4f level too high, so it may form the valence top here or mix into it, where a real crystal's doesn't.", "The chromate ion also absorbs light below this gap, by an excitation within the ion, so the gap is no edge of absorption. The onsets and the Abbe number are then too high, and the index too low.", "The onsets share the error of HSE06's gap. We have no test on chromates, and in our tests on 35 oxides of other early transition metals with wide gaps, HSE06 lay 1.0 eV above the measured edge of absorption on average.", "The remaining notes are on the crystal's structure and ground state.", "In a chromate or an alkali metal's vanadate, the gap in r²SCAN can be too wide, as four were by 15 to 23% in our tests."], "values": {"refractive_index_at_long_wavelengths": 1.89, "electronic_permittivity": 3.59, "refractive_index_at_589_nm": 1.97, "refractive_index_at_589_nm_by_polarisation": {"across c": 1.96, "along c": 1.97}, "birefringence_at_long_wavelengths": 0.018, "birefringence_at_589_nm": 0.012, "abbe_number": 16, "onset_of_direct_absorption_at_1_per_μm_eV": 4.07, "onset_above_band_gap_eV": 0.1, "onset_of_direct_absorption_at_10_per_μm_eV": 4.18, "direct_absorption_at_589_nm_per_μm": 0, "efficiency_of_an_ideal_solar_cell_0.5_μm_thick_by_direct_absorption_percent": 0.0}, "structure": {"cell": {"a": 5.704, "c": 8.191}, "sites": [["Cs", "1a", 0, 0, 0], ["Lu", "1b", 0, 0, 0.5], ["Cr", "2d", "1/3", "2/3", 0.272], ["O", "2d", "1/3", "2/3", 0.077], ["O", "6i", 0.1752, 0.8248, 0.3373]], "relaxed_in": "r²SCAN", "starting_structure": "a guess, made by putting other elements into a known structure and scaling its cell"}, "ground_state": {"method": "r²SCAN", "program": "dft", "energy_above_hull_meV_per_atom": 0, "magnetic_order": "none"}, "notes_on_the_results": {"notes": ["Every transition is moved up by 1.08 eV, which makes the least direct gap 3.97 eV, as in HSE06. That is also its band gap.", "The transition across r²SCAN's least direct gap, at Γ, is forbidden or nearly so: its Kane energy 2|p|²/m is under 0.01 eV. The first transition at that point whose mean Kane energy is 1 eV or more lies 0.11 eV higher.", "Some polarisation reaches 1 per μm at 4.06 eV, and at 4.15 eV all of them do, a spread of 0.09 eV. By axis, it is first reached at 4.06 eV across c and 4.15 eV along c.", "Up to 11 eV, the mean ε₂, smoothed by 0.1 eV, has peaks of 6.9 at 4.6 eV, 5.1 at 6.2 eV, 3.4 at 8.6 eV and 3.1 at 9.6 eV."]}, "run_times": {"this_property": ["HSE06 single point with band energies (12 atoms, 48 k-points, bands at 4 k-points): 21 s on 16 vCPUs (Intel Xeon).", "r²SCAN single point with independent-particle optics (12 atoms, 100 k-points, 116 bands, k·p interpolation between the k-points): 55 s on 4 vCPUs (Intel Xeon).", "r²SCAN single point with independent-particle optics (12 atoms, 100 k-points, 1 k-point for the optics, 37 empty bands): 23 s on 4 vCPUs (Intel Xeon).", "Together these used 11 vCPU-minutes."]}}